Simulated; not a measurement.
{"formula": "La2IrIn8", "space_group": "P4/mmm", "property": "relaxed structure and formation energy", "method": {"name": "r²SCAN", "program": "dft", "known_error": "On alloys and other crystals with few anions or none in our tests, it missed measured formation enthalpies by 0.05 eV per atom and volumes by 1.5% on average."}, "notes": ["A learned potential took the relaxation's first steps, and DFT finished it. No distortion of lower symmetry was looked for, except any that an order of spins or orbitals brings, so the crystal may be unstable against one.", "The values with spin–orbit coupling rest on a further run, with no atom moved. All the others leave it out.", "The hull is built from a list of measured and predicted phases of these elements, in the same method. Most of those were relaxed by a learned potential and then loosely by DFT, which in a few left the potential's cell as it was.", "In our tests the cohesive energies of 22 transition metals missed by 0.4 eV per atom on average, and a compound carries its elements' errors in proportion.", "The states at the Fermi level are averaged over about 0.1 eV.", "A label such as In1 counts that element's sites, in the structure's order.", "The formation energy is relative to double hcp La, fcc Ir and tetragonal In.", "Our list of phases has no other structure of this formula, so none was compared."], "values": {"formation_energy_eV_per_atom": -0.555, "energy_above_hull_meV_per_atom": 2, "cohesive_energy_eV_per_atom": 3.66, "band_gap_eV": 0.0, "states_at_fermi_level_per_eV_per_atom": 0.37, "unenhanced_sommerfeld_coefficient_mJ_per_K2_per_mol_of_atoms": 0.88, "density_g_per_cm3": 8.31, "volume_Å3_per_atom": 25.23, "magnetic_order": "none", "formation_energy_with_spin_orbit_eV_per_atom": -0.557, "band_gap_with_spin_orbit_eV": 0.0, "states_at_fermi_level_with_spin_orbit_per_eV_per_atom": 0.39, "dimensions_of_bonding": 3, "is_polar": false, "nearest_neighbours_Å": {"Ir–In": 2.78, "In–In": 2.93, "La–In": 3.31}, "neighbours": {"La": "12 In (4 at 3.31, 4 at 3.34 and 4 at 3.39 Å)", "Ir": "8 In at 2.78 Å [cube]", "In1": "8 In (4 at 3.34 and 4 at 3.38 Å) and 4 La at 3.39 Å [cuboctahedron]", "In2": "8 In (4 at 3.31 and 4 at 3.38 Å) and 4 La at 3.34 Å [cuboctahedron]", "In3": "2 Ir at 2.78 Å, 7 In (1 at 2.93, 2 at 3.31 and 4 at 3.34 Å) and 2 La at 3.31 Å"}, "shortest_distances_of_other_pairs_Å": {"La–Ir": 3.78}, "lowest_mixture_of_other_formulas": [{"formula": "LaIrIn5", "space_group": "P4/mmm", "share_of_atoms": 0.636, "formation_energy_eV_per_atom": -0.533, "structure_is_from": "the Materials Project"}, {"formula": "LaIn3", "space_group": "P6_3/mmc", "share_of_atoms": 0.364, "formation_energy_eV_per_atom": -0.598, "structure_is_by_analogy": true}], "energy_above_that_mixture_meV_per_atom": 2}, "measured": ["Measured at 297 K: a = 4.706 Å and c = 12.312 Å (Macaluso et al., Chemistry of Materials, 2003; COD 4000240). The relaxed volume is 1.8% larger. In the measured cell, the relaxed fractional coordinates put every atom within 0.02 Å of its measured place.", "Measured: volume 24.79 Å³/atom (293 K, diffraction)."], "structure": {"cell": {"a": 4.727, "c": 12.422}, "sites": [["La", "2g", 0, 0, 0.3046], ["Ir", "1a", 0, 0, 0], ["In", "2e", 0, 0.5, 0.5], ["In", "2h", 0.5, 0.5, 0.305], ["In", "4i", 0, 0.5, 0.1181]], "relaxed_in": "r²SCAN", "before_relaxation": {"source": "a measured one from the Crystallography Open Database", "space_group": "P4/mmm", "cell": {"a": 4.706, "c": 12.312}, "sites": [["La", "2g", 0, 0, 0.3053], ["Ir", "1a", 0, 0, 0], ["In", "2e", 0, 0.5, 0.5], ["In", "2h", 0.5, 0.5, 0.3037], ["In", "4i", 0, 0.5, 0.1184]]}}, "notes_on_the_results": {"notes": ["The relaxed crystal is itself among the listed phases, and the Materials Project or the COD lists a sample in its space group.", "No moments survive from a start with parallel spins."]}, "run_times": {"relaxation_and_ground_state": ["r²SCAN single point, 4 runs (11 atoms): from 7 s (128 k-points, light settings) to 22 s (128 k-points, spin-polarised, light settings) on 4 vCPUs (AMD EPYC), summing to 58 s.", "r²SCAN relaxation (11 atoms, 128 k-points, 5 steps): 14 s on 16 vCPUs (AMD EPYC).", "r²SCAN single point with band energies (11 atoms, 196 k-points, bands at 104 k-points): 10 s on 16 vCPUs (AMD EPYC).", "r²SCAN single point with density of states (11 atoms, 72 k-points, 576-point k-mesh for the density of states): 17 s on 4 vCPUs (AMD EPYC).", "r²SCAN+SOC single point with density of states (11 atoms, 72 k-points, 576-point k-mesh for the density of states): 86 s on 16 vCPUs (AMD EPYC).", "Together these used 34 vCPU-minutes."]}}